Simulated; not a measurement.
{"formula": "YAu2GaAl", "space_group": "P4/nmm", "property": "orbital make-up of the electronic states", "method": {"name": "r²SCAN, with Löwdin's projections of the states", "program": "our DFT code", "known_error": "In our tests on 61 crystals, our DFT code and VASP agreed within 0.05 eV on a centre and 1 point on a share nine times in ten, but another choice of orbitals often changes a share by 10 to 60% of itself, and typically moves a centre by 0.1 eV, or by 0.3 for an early metal's d and 0.7 for a metal's p."}, "notes": ["Our DFT code projects the states on free atoms' orbitals, made orthogonal by Löwdin's method, and our own script averages over energy, so counts and shares are approximate.", "A shell's centre is the mean energy of the middle 80% of its filled states, over all its element's atoms, and its marks are the means around their 10% and 90% points. Its count includes its share of the bonds, so a formally empty shell has one too.", "Energies are from the Fermi level, and states are counted down to −12 eV, or −17 for Y 4d, Ga 4s, Ga 4p and Al 3p. A shell may have gaps between its marks, so its centre is a mean and needn't be a level. Weight in a distant band can pull a mark far out, and the centre too.", "Densities of states are of both spins, and are converged to about 5%, except beside narrow peaks and in dips. Those at the Fermi level are averaged over about 0.1 eV, so beside a steep edge they take in its tail.", "The rest of the states lies in shells that aren't named, such as most elements' outer s, or in no orbital, as between the atoms. Most metals' empty p shells aren't projected on, so their neighbours' counts and shares take in part of that weight.", "The d shell of Y is wide enough to take in part of the neighbours' states, so its weight in the filled states and at the Fermi level can be too high.", "These states are calculated without spin–orbit coupling, which would split Au 5d."], "values": {"filled_shells": {"Y 4d": {"electrons_per_atom": 2.0, "centre_eV": -2.34, "lower_mark_eV": -6.9, "upper_mark_eV": -0.3}, "Au 5d": {"electrons_per_atom": 9.5, "centre_eV": -5.56, "lower_mark_eV": -6.8, "upper_mark_eV": -4.1}, "Ga 4s": {"electrons_per_atom": 1.2, "centre_eV": -6.87, "lower_mark_eV": -9.9, "upper_mark_eV": -2.2}, "Ga 4p": {"electrons_per_atom": 2.4, "centre_eV": -3.58, "lower_mark_eV": -8.0, "upper_mark_eV": -0.7}, "Al 3p": {"electrons_per_atom": 2.5, "centre_eV": -3.36, "lower_mark_eV": -6.9, "upper_mark_eV": -0.5}}, "states_at_the_fermi_level_per_eV_per_atom": 0.39, "mean_states_per_eV_per_atom_in_ranges_from_the_fermi_level": {"−1.5 to 0 eV": 0.46, "−0.3 to 0 eV": 0.4, "0 to 0.3 eV": 0.4, "0 to 1.5 eV": 0.34}, "shares_at_the_fermi_level_percent": {"Y 4d": 41, "Al 3p": 22, "Ga 4p": 14, "Au 5d": 9, "Ga 4s": 1, "the rest": 12}, "states_at_the_fermi_level_per_eV_per_atom_of_its_element": {"Y 4d": 0.8, "Au 5d": 0.092, "Ga 4s": 0.028, "Ga 4p": 0.27, "Al 3p": 0.43}}, "structure": {"origin_choice": 2, "cell": {"a": 4.317, "c": 10.471}, "sites": [["Y", "2c", 0.25, 0.25, 0.2516], ["Au", "2a", 0.75, 0.25, 0], ["Au", "2c", 0.25, 0.25, 0.6367], ["Ga", "2b", 0.75, 0.25, 0.5], ["Al", "2c", 0.25, 0.25, 0.8699]], "relaxed_in": "r²SCAN", "starting_structure": "a calculated one from the Open Quantum Materials Database"}, "ground_state": {"method": "r²SCAN", "program": "our DFT code", "energy_above_hull_meV_per_atom": 15, "magnetic_order": "none"}, "notes_on_the_results": {"notes": ["Within 1.5 eV of the Fermi level the density of states, per eV and atom and averaged over about 0.1 eV, is highest (0.56) at −0.90 eV. It stays above half of that from −2.33 to +1.33 eV, which reaches beyond those 1.5 eV. Within 1.5 eV of the Fermi level it is lowest (0.26) at +1.40 eV.", "The remaining notes are on the crystal's structure and ground state.", "The crystal lies 15 meV per atom above another structure of this formula, one from OQMD in space group P4/nmm too but with its atoms arranged differently."]}, "run_times": {"this_property": ["Our DFT code, r²SCAN single point with density of states (10 atoms, 256 k-points, 1,575-point k-mesh for the density of states): 17 s on 16 vCPUs (AMD EPYC)."]}}